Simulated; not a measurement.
{"step": "SiBrCH3* → CH3* + SiBr*", "face": "tetragonal MoSi₂(110)", "about": "Part of a network of reactions for the thermal atomic layer deposition of MoSi2 on itself. The slab was cut from the crystal at rev-vdW-DF2's lattice (a = 3.215, c = 7.867 Å), and is 6.8 Å thick, with its lowest 50% of atoms held and Mo and Si outermost. In rev-vdW-DF2 its surface energy is 8% above that of the lowest face that was tried, (112), at chemical potentials midway between those of the film's equilibria with its two neighbouring solids. In rev-vdW-DF2's tests of this slab with Cl, CO and an adatom, a finer k-mesh than the energies' moved an energy of adsorption by up to 0.005 eV (0.2%), a wider cell (where the site was the same) by 0.007 eV (0.3%), and more held layers by 0.04 eV (2.1%), where the percentages are of those energies' mean size. The film is taken to be this form of the crystal, though it may grow in another, or be amorphous.", "method": "Plane-wave PAW DFT in our DFT code. rev-vdW-DF2 made the structures and vibrations, from starts that learned potentials proposed, and r²SCAN+rVV10, optB88-vdW and RPBE are single points on those structures. optB88-vdW is close kin to rev-vdW-DF2, so their agreement shows little, and RPBE has no dispersion, so it binds large fragments too weakly. A star marks what is adsorbed. Each fragment is alone in its cell on a clean face, where a film that grows is crowded and rough. Energies are electronic, with no zero-point energy unless they say so. The slab is Mo28Si56, with its lowest 42 atoms held, in a cell of 1.25 nm² by 25 Å, with a dipole correction. Its k-mesh is 2×2 shifted for structures and 3×3 for energies, which are extrapolated from a Gaussian smearing of 0.2 eV. Each energy had a search for lower electronic states. rev-vdW-DF2's also tested for a magnet, and the other methods have spin only where it found one. Reactants and products are each at their lowest found, and apart, from runs that aren't among those timed here.", "search": "The learned potential PET-MAD began 36 scans and 80 guesses with the bonds half made, and refined the lowest.", "known_errors": ["Against 9 binding energies of H, O and small molecules on Ru, Rh and Ir, derived from measurements, the mean absolute error was 0.33 eV (29% of the mean size) in rev-vdW-DF2, 0.49 (43%) in r²SCAN+rVV10, 0.33 (29%) in optB88-vdW and 0.29 (25%) in RPBE. In rev-vdW-DF2, all of them were too strong. RPBE's error is mostly that of NH₃ and two alkanes, which it binds too weakly or not at all. In rev-vdW-DF2, 7 differences between them of over 0.2 eV (0.61 on average) were 25% off, and 100% had the right sign. So rev-vdW-DF2 missed our pass mark (0.2 eV and 25%, with differences under 50% off and 85% right in sign). Trends between faces are barely tested. No measured case had a halogen, a precursor or a large ligand, or was on Mo or a compound.", "A random 162 steps were searched again on PET-MAD alone, about three times as hard and from another seed. In rev-vdW-DF2 its top was over 0.1 eV lower (about 14% of a typical barrier) in 24, and that much higher in 11. Only 10 of the lower ones were converged saddles that lead to the products, and those were at most 0.5 eV lower.", "As a test of the program alone, VASP made r²SCAN+rVV10 single points on the same structures for 1099 steps of smaller fragments without spin. Its barriers differed from our DFT code's by a mean 0.004 eV (0.6% of their mean size), and by at most 0.03."], "outcome": "Its barrier is unknown, which doesn't show that the step is slow. The search with the potential found no path from these reactants to these products.", "reaction_energy_eV": {"rev-vdW-DF2": 0.3, "r²SCAN+rVV10": 0.35, "optB88-vdW": 0.32, "RPBE": 0.48, "range": "0.18 eV, 50% of their mean size (0.05 eV without RPBE)", "signs": "agree"}, "run_times": ["a search for a fragment's poses with the learned potential PET-MAD (90 atoms): 348 s on 16 vCPUs (Intel Xeon).", "a search for a step's saddles with the learned potential PET-MAD (90 atoms): 3,193 s on 16 vCPUs (AMD EPYC)."]}